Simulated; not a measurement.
{"step": "TiI* + H* → Ti* + HI*", "face": "Ti₅Si₃(0001)", "about": "Part of a network of reactions for the thermal atomic layer deposition of Ti5Si3 on itself. The slab was cut from the crystal at rev-vdW-DF2's lattice (a = 7.444, c = 5.105 Å), and is 7.7 Å thick, with its lowest 53% of atoms held and Si and Ti outermost. In rev-vdW-DF2 it had the lowest surface energy of 13 endings of 3 low-index faces that aren't polar, each in its smallest cell, at chemical potentials midway between those of the film's equilibria with its two neighbouring solids. It's a magnet in rev-vdW-DF2, with up to 0.3 μB on an atom, and the learned potentials that proposed its structures take no spin. In rev-vdW-DF2's tests of this slab with Cl, CO and an adatom, a finer k-mesh than the energies' moved an energy of adsorption by up to 0.005 eV (0.2%), and more held layers by 0.08 eV (3.8%), where the percentages are of those energies' mean size. The moments lie in the slab's held underside, and the calculated crystal has none. They vary by a few μB a cell with the method and the k-mesh, at little cost in energy. r²SCAN+rVV10 would make the clean slab a stronger magnet, and 10 meV an atom lower than without spin, but that state isn't used.", "method": "Plane-wave PAW DFT in our DFT code. rev-vdW-DF2 made the structures and vibrations, from starts that learned potentials proposed, and r²SCAN+rVV10, optB88-vdW and RPBE are single points on those structures. optB88-vdW is close kin to rev-vdW-DF2, so their agreement shows little, and RPBE has no dispersion, so it binds large fragments too weakly. A star marks what is adsorbed. Each fragment is alone in its cell on a clean face, where a film that grows is crowded and rough. Energies are electronic, with no zero-point energy unless they say so. The slab is Ti54Si36, with its lowest 48 atoms held, in a cell of 1.44 nm² by 25 Å, with a dipole correction. Its k-mesh is 2×2 shifted for structures and 3×3 shifted for energies, which are extrapolated from a Gaussian smearing of 0.2 eV. Each energy had a search for lower electronic states. rev-vdW-DF2's also tested for a magnet, and the other methods have spin only where it found one. Reactants and products are each at their lowest found, and apart, from runs that aren't among those timed here.", "search": "The learned potential PET-MAD began 36 scans and 80 guesses with the bonds half made, and refined the lowest.", "known_errors": ["Against 9 binding energies of H, O and small molecules on Ru, Rh and Ir, derived from measurements, the mean absolute error was 0.33 eV (29% of the mean size) in rev-vdW-DF2, 0.49 (43%) in r²SCAN+rVV10, 0.33 (29%) in optB88-vdW and 0.29 (25%) in RPBE. In rev-vdW-DF2, all of them were too strong. RPBE's error is mostly that of NH₃ and two alkanes, which it binds too weakly or not at all. In rev-vdW-DF2, 7 differences between them of over 0.2 eV (0.61 on average) were 25% off, and 100% had the right sign. So rev-vdW-DF2 missed our pass mark (0.2 eV and 25%, with differences under 50% off and 85% right in sign). Trends between faces are barely tested. No measured case had a halogen, a precursor or a large ligand, or was on Mo or a compound.", "In all 26 whole reactions that were checked against tabulated enthalpies (of metal halides, carbonyls and RuO₄), all four methods put the way from the gaseous precursor to the film too far uphill, by a mean 1.6 to 1.9 eV a molecule (47% to 57% of the mean size). Their spread doesn't show this error, and how it's shared among the steps is unknown.", "A random 162 steps were searched again on PET-MAD alone, about three times as hard and from another seed. In rev-vdW-DF2 its top was over 0.1 eV lower (about 14% of a typical barrier) in 24, and that much higher in 11. Only 10 of the lower ones were converged saddles that lead to the products, and those were at most 0.5 eV lower.", "As a test of the program alone, VASP made r²SCAN+rVV10 single points on the same structures for 1099 steps of smaller fragments without spin. Its barriers differed from our DFT code's by a mean 0.004 eV (0.6% of their mean size), and by at most 0.03."], "outcome": "Its barrier is unknown, which doesn't show that the step is slow. The search with the potential found no path from these reactants to these products.", "reaction_energy_eV": {"rev-vdW-DF2": 3.03, "r²SCAN+rVV10": 3.29, "optB88-vdW": 3.09, "RPBE": 3.09, "range": "0.26 eV, 8% of their mean size (0.26 eV without RPBE)", "signs": "agree"}, "doubts": ["Some of these results are doubtful; see the notes after them."], "notes_on_the_results": {"doubts": ["TiI* has no spin in r²SCAN+rVV10, which would make the slab a stronger magnet. Its energy includes rev-vdW-DF2's change with spin less the clean slab's, of -0.07 eV.", "H* has no spin in r²SCAN+rVV10, which would make the slab a stronger magnet. Its energy includes rev-vdW-DF2's change with spin less the clean slab's, of -0.03 eV.", "H* had the program's warning on its electronic state: changed order, unconfirmed state.", "Ti* has no spin in r²SCAN+rVV10, which would make the slab a stronger magnet. Its energy includes rev-vdW-DF2's change with spin less the clean slab's, of -0.09 eV.", "HI* has no spin in r²SCAN+rVV10, which would make the slab a stronger magnet. Its energy includes rev-vdW-DF2's change with spin less the clean slab's, of -0.01 eV.", "HI* had the program's warning on its electronic state: unconfirmed state."]}, "run_times": ["a search for a fragment's poses with the learned potential PET-MAD (92 atoms): 239 s on 16 vCPUs (Intel Xeon).", "a search for a step's saddles with the learned potential PET-MAD (93 atoms): 1,503 s on 16 vCPUs (Intel Xeon)."]}